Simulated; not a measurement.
{"formula": "RbK2AuO2", "space_group": "Pnnm", "property": "elastic stiffness", "method": {"name": "r²SCAN, from the stresses under strains of about 1% with the atoms relaxed, at 0 K", "program": "dft", "known_error": "In our tests of r²SCAN on semiconductors and insulators without moments, the bulk modulus was typically 6% from the measured one (167 crystals), and the shear modulus 4%, mostly too high (57)."}, "notes": ["The constants are the independent ones, in Voigt's notation, with x along a and y in the plane of a and b.", "The first three moduli are a polycrystal's, as Hill's means of Reuss's and Voigt's bounds, and they give the sound speeds and the Debye temperature. The hydrostatic bulk modulus is a single crystal's, in the limit of zero pressure. The minimum conductivity is Cahill's estimate of what vibrations alone would carry in the same solid fully disordered, at high temperature, and isn't the crystal's.", "An elastically stable crystal can still have unstable vibrations.", "The values leave out spin–orbit coupling.", "The remaining notes are on the crystal's structure and ground state.", "In our tests on compounds of Rh, Ir, Pd, Pt or Au with oxygen or a halogen, the gap in r²SCAN was typically 30 to 50% narrower than HSE06's, which may itself be too wide.", "With spin–orbit coupling a gap in r²SCAN is usually too narrow, so it needn't be nearer the real one than the gap without."], "caution": "Some of these results are doubtful; see the notes after them.", "structure": {"cell": {"a": 5.889, "b": 10.812, "c": 4.379}, "sites": [["Rb", "2a", 0, 0, 0], ["K", "4g", 0.4007, 0.2364, 0], ["Au", "2c", 0, 0.5, 0], ["O", "4g", 0.2462, 0.6286, 0]], "relaxed_in": "r²SCAN", "starting_structure": "a calculated one, made by putting other elements into a structure from the Materials Project or the Crystallography Open Database and relaxing it with the learned potential PET-OMat"}, "values": {"bulk_modulus_GPa": 25.8, "shear_modulus_GPa": 12.8, "young_modulus_GPa": 32.9, "poisson_ratio": 0.29, "elastically_stable": true, "elastic_constants_GPa": {"C11": 35.1, "C12": 22.2, "C13": 20.4, "C22": 28.2, "C23": 19.9, "C33": 49.8, "C44": 16.2, "C55": 13.7, "C66": 28.6}, "density_g_per_cm3": 4.68, "hydrostatic_bulk_modulus_GPa": 25.2, "bulk_modulus_bounds_GPa": [25.2, 26.5], "shear_modulus_bounds_GPa": [10.5, 15.1], "universal_anisotropy_index": 2.2, "bulk_over_shear_modulus": 2.02, "young_moduli_along_x_y_z_GPa": [17.0, 12.9, 34.5], "linear_compressibilities_along_x_y_z_per_TPa": [10.2, 22.6, 6.88], "longitudinal_sound_speed_km_per_s": 3.03, "transverse_sound_speed_km_per_s": 1.65, "mean_sound_speed_km_per_s": 1.84, "debye_temperature_K": 192, "minimum_lattice_thermal_conductivity_W_per_m_K": 0.43}, "ground_state": {"method": "r²SCAN", "program": "dft", "energy_above_hull_meV_per_atom": 3, "magnetic_order": "none"}, "notes_on_the_results": {"notes": ["The crystal is so anisotropic that its polycrystal's shear modulus, and what follows from that, is only a rough guide."]}, "run_times": {"this_property": ["r²SCAN relaxation in a fixed cell for the elastic constants, 7 runs (12 atoms, 105 k-points): from 7 s to 18 s (both of those: 4 steps) on 16 vCPUs, summing to 80 s."]}}